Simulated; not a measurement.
{"what": "Modifying a surface, as before an etch: NH₂ replaced by Cl, on a rearranged form of α-cristobalite SiO₂(101) with NH₂", "coverage": "1 exchange in the cell, which is 0.6 per nm², or 1/4 for each (1×1) cell of the unreconstructed face", "series": "The coverage changes, through 1, 2, 4, 6 and 8 in the cell.", "method": "Plane-wave PAW DFT in our DFT code, with a smooth cutoff centred on 570 eV, a Γ-centred 2×2 mesh, a dipole correction, and Gaussian smearing of 0.02 eV, extrapolated to zero. Slabs and gases were relaxed in r²SCAN+rVV10. RPBE, rev-vdW-DF2 and HSE06 are single points on the r²SCAN+rVV10 structures and lattice, and of those only rev-vdW-DF2 has dispersion. The cell keeps the untreated lattice, so a modified layer can be strained. Energies have no zero-point, thermal or spin–orbit terms, and none is a barrier. Each slab's energy had a search for lower electronic states, spin-polarised ones included (a lighter one in HSE06). Each gas is the lowest of a few shapes, in each functional's own lowest spin, which needn't be the measured ground state.", "starting_surface": "H₂₄N₈O₅₆Si₃₂, over 163.2 Å². The slab was cut from the bulk crystal, with two sheets of tetrahedra. Its lowest layers are held at the bulk's places, and their cut bonds are capped with H. Its top was annealed with the learned potential PET-MAD-S 1.6, and r²SCAN+rVV10 then chose among several forms. Its top sheet keeps the crystal's tilts. In r²SCAN+rVV10 another pattern of tilts is lower, by 9 meV for each NH₂. All that, and any count in its name, describes the surface as it was first made. A further search with nothing added, on learned potentials and then in DFT, found a rearranged form, which is the start here. Its energy against the first, in eV a cell, is -0.12 in r²SCAN+rVV10, +0.04 in RPBE and -0.10 in rev-vdW-DF2. Back bonds broken: none. New ones: none. A real surface needn't have this form.", "search": "Basin hopping with short anneals, on the learned potentials PET-MAD-XS and PET-MAD-S (1.6), which have no spin, tried 4,131 structures, with the added atoms on the surface, in its bonds and beneath it. The lowest from a search that began on the surface as it was first made was a start and a candidate too. The lowest structures with other added elements were also tried here, first on a learned potential. The surface's own atoms could move, but none was added or lost beyond the exchange, which fixes only the net composition. A structure didn't count if a molecule had come off (but for a hydride that hydrogen bonds hold), if two like added atoms had bonded, if one lay among the held atoms, or if it stood over 6 Å above the starting top. DFT calculated 10 of them and relaxed 9, with PET-MAD-S choosing the optimiser's steps. The lowest in this cell needn't be the real surface's form, nor one that it can reach.", "known_errors": "This surface's values haven't been checked against measurements. On elemental metals, r²SCAN+rVV10 overbound 14 measured adatoms by a mean 12% of their bonds (0.41 eV), and RPBE erred by 5%. Against nine measured enthalpies of reactions among main-group gases, the bare electronic energies were off by a mean 2% (0.16 eV) in r²SCAN+rVV10, 8% in RPBE, 5% in rev-vdW-DF2 and 2% in HSE06. Against four of tungsten's fluorides, which also lack spin–orbit coupling, r²SCAN+rVV10 overbound by a mean 7% (0.9 eV). Removal energies haven't been checked against measurements, and aren't etch rates. They can jump by several eV between coverages, with how well the hole heals. Of about 1,600 whose remaining atoms another calculation also reached, a fifth were over 10% lower with the rest in its lowest known form. RPBE's removal energies can be far below the others'. In one test each on Si, TiN and HfO₂, relaxing the slabs in RPBE at its own volume raised them by 1, 5 and 19% (up to 0.65 eV), which closed under a fifth of that difference. A second search, twice as hard and from another seed, ended over 0.05 eV a cell above or below the first in 3 of 78 plain overlayers, and in 33 of 76 rebuilt layers. Those 33 differed by a median 3% of the mean reaction energy (0.04 eV), and four by over 10%. On the same structures and one k-point, VASP differed from our DFT code by a mean 0.7% in both 173 reaction energies (0.01 eV) and 100 removal energies (0.03 eV).", "lowest_structure_in_r²SCAN+rVV10": "The added atoms lie on the surface, and break none of its back bonds.", "reaction_energies_eV (negative is downhill)": [{"reaction": "NH₂(surface) + HCl(g) → Cl(surface) + NH₃(g)", "mean_from_the_starting_surface": {"r²SCAN+rVV10": -0.27, "RPBE": -0.31, "rev-vdW-DF2": -0.23, "HSE06": -0.26}, "methods_on_its_sign": "they agree"}, {"reaction": "NH₂(surface) + 1/2 Cl₂(g) → Cl(surface) + 1/2 N₂(g) + H₂(g)", "mean_from_the_starting_surface": {"r²SCAN+rVV10": -0.23, "RPBE": -0.41, "rev-vdW-DF2": -0.25, "HSE06": -0.13}, "methods_on_its_sign": "they agree"}], "the_modified_layer": {"about": "All in r²SCAN+rVV10, as means over each group. For the surface's own atoms, two numbers are the values before and after the modification. Bonds are judged by distance. A back bond joins two of the starting surface's atoms, other than H and terminal groups, and counts as broken once it's 25% longer or another atom has gone into it. ICOHP (more negative for a stronger covalent bond, and not a bond energy) and the bond order ICOBI come from our DFT code's own, still provisional projection, and compare only between bonds of the same elements. Bader's charges are left out where their basins are in doubt. Löwdin's depend on the projection, and show only trends.", "added_atoms": [{"atoms": "1 Cl, bonded to 1 Si", "height_over_those_Å": 1.88, "Bader_charge_e": -0.8, "Löwdin_charge_e": -0.26, "Cl–Si": {"length_Å": 2.047, "ICOHP_eV": -7.83, "ICOBI": 0.86}}], "lowest_and_highest_added_atom_over_the_starting_top_Å": [-0.49, -0.49], "mean_distance_to_the_nearest_like_added_atom_Å": {"Cl": 12.86}, "the_surface's_atoms": [{"atoms": "1 Si, bonded to 1 Cl of the added atoms", "rise_Å": -0.02, "Bader_charge_e": [3.33, 3.3], "change_of_Löwdin_charge_e": -0.08, "back_bonds_an_atom": {"before": 3.0, "kept": 3.0}, "kept_back_bonds": {"to": "O", "length_Å": [1.623, 1.608], "ICOHP_eV": [-8.87, -8.95], "ICOBI": [0.744, 0.773]}}], "broken_back_bonds_in_the_cell": 0}, "levels_eV": {"about": "The edges are the highest filled and lowest empty levels on the mesh, from the vacuum over the top face. The whole slab's are often states of its untreated back, so the upper half's take only levels with a third or more of their weight above about the starting slab's middle, and can jump by 1 eV or more as a level crosses that share. They are a thin slab's, which may be surface states, and aren't the bulk's ionisation energy or electron affinity.", "edges": {"r²SCAN+rVV10": {"before": {"whole_slab": [-5.96, -0.47], "upper_half": [-5.96, -0.47]}, "after": {"whole_slab": [-5.75, -0.58], "upper_half": [-5.75, -0.58]}}, "HSE06": {"before": {"whole_slab": [-6.72, -0.58], "upper_half": [-6.72, -0.58]}, "after": {"whole_slab": [-6.51, -0.66], "upper_half": [-6.51, -0.66]}}}, "rise_of_the_vacuum_level_over_the_held_atoms'_potential": {"r²SCAN+rVV10": 0.28, "RPBE": 0.27, "rev-vdW-DF2": 0.27, "HSE06": 0.28}}, "other_structures": {"others_that_r²SCAN+rVV10_relaxed_to_within_0.01_to_0.2_eV_a_cell": 5}, "structure": {"about": "Relaxed in r²SCAN+rVV10, in Cartesian Å, and without its 56 deepest atoms.", "cell": [[12.857, 0.0, 0.0], [-2.052, 12.692, 0.0], [0.0, 0.0, 29.0]], "added": ["Cl 3.21 2.01 10.65"], "others": ["H 4.94 11.88 11.15", "H -0.42 5.56 11.14", "H 8.67 8.71 11.14", "H 0.90 11.09 10.76", "H 11.96 1.51 10.72", "H 8.40 4.62 10.72", "H 4.64 7.83 10.72", "H -0.36 4.11 10.31", "H 5.02 10.44 10.31", "H 8.74 7.26 10.30", "N -0.61 5.10 10.27", "N 4.80 11.43 10.26", "N 8.50 8.25 10.26", "H 0.66 1.56 10.16", "H 2.44 11.18 10.11", "H 6.15 8.05 10.07", "H 9.91 4.87 10.07", "N 12.55 1.78 9.95", "N 1.45 11.15 9.93", "N 8.91 4.97 9.92", "N 5.15 8.16 9.92", "O 8.37 0.58 8.86", "O 10.04 10.08 8.86", "O 0.92 6.93 8.85", "O 4.68 3.78 8.84", "Si 5.07 12.24 8.80", "Si -0.34 5.90 8.80", "Si 8.78 9.06 8.79", "Si 3.42 2.78 8.77", "O 2.08 3.59 8.41", "O 5.83 0.44 8.39", "O 11.22 6.78 8.39", "Si 0.80 10.94 8.39", "O 7.49 9.95 8.39", "Si 11.97 1.44 8.38", "Si 8.28 4.63 8.37", "Si 4.53 7.82 8.37", "O -0.70 11.56 8.36", "O 3.02 8.41 8.31", "O 6.79 5.26 8.31", "O 10.48 2.06 8.31", "O 9.79 12.57 7.97", "O 8.11 3.07 7.97", "O 4.40 6.25 7.96", "O 0.64 9.40 7.89", "Si 10.66 11.21 7.87", "Si 8.97 1.71 7.86", "Si 5.29 4.91 7.84", "Si 1.52 8.05 7.84", "O 3.61 1.61 7.69", "O -0.13 4.76 7.65", "O 5.28 11.13 7.64", "O 8.99 7.94 7.64", "O 0.12 2.15 7.33", "O 1.78 11.69 7.32", "Si 4.63 0.40 7.31", "Si 0.90 3.57 7.30", "O 9.27 5.33 7.29", "O 5.51 8.53 7.29", "Si 6.31 9.94 7.29", "Si 10.04 6.76 7.29"]}, "run_times": ["r²SCAN+rVV10 relaxation of the starting surface in our DFT code, with other functionals' single points, 2 runs (120 atoms): 847 to 1,599 s each on 16 vCPUs (AMD EPYC 9755, Intel Xeon).", "r²SCAN+rVV10 relaxations of a gas in our DFT code, with other functionals' single points, 5 runs (2 to 4 atoms): 29 to 291 s each on 8 vCPUs (AMD EPYC).", "r²SCAN+rVV10 relaxations with the treatment undone, in our DFT code (120 atoms): 531 s on 16 vCPUs (AMD EPYC).", "HSE06 single points in our DFT code, from r²SCAN+rVV10's states, 2 runs (118 to 120 atoms): 35 to 45 s each on one H100.", "basin hopping on the learned potentials PET-MAD-XS and PET-MAD-S (1.6), 3 runs (118 atoms): 1,029 to 1,496 s each on 16 vCPUs (AMD EPYC, Intel Xeon).", "r²SCAN+rVV10 relaxations of a coverage's candidates in our DFT code, with other functionals' single points (118 atoms): 1,534 s on 16 vCPUs (Intel Xeon).", "relaxations with a learned potential, and not DFT, 2 runs (118 atoms): 1 s each on one shared H100.", "a look for atoms to remove, on the learned potential PET-MAD-S (1.6): 3 s on 16 vCPUs (Intel Xeon)."]}